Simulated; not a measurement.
{"formula": "In3VO6", "space_group": "R-3", "property": "shifts of the vibrations at Γ with pressure", "method": {"name": "harmonic modes at Γ, from force constants by displacements in r²SCAN+U, in cells with 2% less and more volume, with the shape and atoms relaxed, in the same magnetic order", "program": "The DFT code, with our own scripts for the modes and their slopes", "known_error": "We haven't tested a magnet's slopes against measurement, but in 14 insulators without moments, half of 62 measured slopes, all under 10 cm⁻¹ per GPa, were met within 0.4."}, "notes": ["A Grüneisen parameter is −d ln ν/d ln V, and a slope is that times the frequency over the bulk modulus, both at zero pressure and 0 K.", "In our tests, two codes' Grüneisen parameters differed by up to 0.15 for lines above 170 cm⁻¹, and mostly by up to 0.4 for those from 90 to 150, and none under 90 was compared. For a line near 90 cm⁻¹ that pressure softens fast, they were −5.9 and −4.4.", "Polar modes are taken at their transverse frequencies.", "Wavevectors q are in the reciprocal axes of the conventional cell.", "The remaining notes are on the crystal's structure and ground state.", "In our tests on oxides, the gap in r²SCAN with a U missed measured ones by 0.5 eV on average, and was about as often too wide as too narrow.", "r²SCAN+U can choose the wrong magnetic order, or give one to a crystal that really has none."], "caution": "Some of these results are doubtful; see the notes after them.", "structure": {"cell": {"a": 9.013, "c": 10.575}, "sites": [["In", "18f", 0.0421, 0.2676, 0.2061], ["V", "3a", 0, 0, 0], ["V", "3b", 0, 0, 0.5], ["O", "18f", 0.0246, 0.2061, 0.4023], ["O", "18f", 0.0261, 0.186, 0.8807]], "relaxed_in": "r²SCAN+U (U = 1 eV on V)", "starting_structure": "a calculated one from the Alexandria database"}, "values": {"highest_mode_slope_cm-1_per_GPa": 5.2, "highest_mode_gruneisen_parameter": 1.38, "least_gruneisen_parameter_of_modes_from_50_cm-1": -0.1, "modes": [{"frequency_cm-1": 91, "symmetry": "Eg", "allowed_in": "Raman", "gruneisen_parameter": 4.8, "slope_cm-1_per_GPa": 2.5, "kinetic_energy_and_motion": "O 66%, In 34%"}, {"frequency_cm-1": 100, "symmetry": "Eu", "allowed_in": "infrared", "gruneisen_parameter": -0.1, "slope_cm-1_per_GPa": 0.0, "kinetic_energy_and_motion": "In 82%"}, {"frequency_cm-1": 112, "symmetry": "Au", "allowed_in": "infrared", "gruneisen_parameter": 0.4, "slope_cm-1_per_GPa": 0.2, "kinetic_energy_and_motion": "In 83%"}, {"frequency_cm-1": 134, "symmetry": "Ag", "allowed_in": "Raman", "gruneisen_parameter": 0.9, "slope_cm-1_per_GPa": 0.7, "kinetic_energy_and_motion": "In 95%"}, {"frequency_cm-1": 143, "symmetry": "Eg", "allowed_in": "Raman", "gruneisen_parameter": 1.0, "slope_cm-1_per_GPa": 0.8, "kinetic_energy_and_motion": "In 91%"}, {"frequency_cm-1": 150, "symmetry": "Ag", "allowed_in": "Raman", "gruneisen_parameter": 1.1, "slope_cm-1_per_GPa": 1.0, "kinetic_energy_and_motion": "In 96%"}, {"frequency_cm-1": 155, "symmetry": "Eu", "allowed_in": "infrared", "gruneisen_parameter": 1.1, "slope_cm-1_per_GPa": 1.0, "kinetic_energy_and_motion": "In 75%, V 17%"}, {"frequency_cm-1": 169, "symmetry": "Au", "allowed_in": "infrared", "gruneisen_parameter": 1.0, "slope_cm-1_per_GPa": 0.9, "kinetic_energy_and_motion": "In 79%"}, {"frequency_cm-1": 194, "symmetry": "Eg", "allowed_in": "Raman", "gruneisen_parameter": 1.61, "slope_cm-1_per_GPa": 1.8, "kinetic_energy_and_motion": "In 69%, O 31%"}, {"frequency_cm-1": 206, "symmetry": "Ag", "allowed_in": "Raman", "gruneisen_parameter": 0.93, "slope_cm-1_per_GPa": 1.1, "kinetic_energy_and_motion": "In 96%"}, {"frequency_cm-1": 222, "symmetry": "Eg", "allowed_in": "Raman", "gruneisen_parameter": 1.38, "slope_cm-1_per_GPa": 1.7, "kinetic_energy_and_motion": "In 93%"}, {"frequency_cm-1": 241, "symmetry": "Au", "allowed_in": "infrared", "gruneisen_parameter": 1.39, "slope_cm-1_per_GPa": 1.9, "kinetic_energy_and_motion": "V 81%"}, {"frequency_cm-1": 266, "symmetry": "Eu", "allowed_in": "infrared", "gruneisen_parameter": 1.7, "slope_cm-1_per_GPa": 2.6, "kinetic_energy_and_motion": "O 39%, V 33%, In 28%"}, {"frequency_cm-1": 278, "symmetry": "Au", "allowed_in": "infrared", "gruneisen_parameter": 0.95, "slope_cm-1_per_GPa": 1.5, "kinetic_energy_and_motion": "O 51%, In 33%, V 16%"}, {"frequency_cm-1": 279, "symmetry": "Eu", "allowed_in": "infrared", "gruneisen_parameter": 1.12, "slope_cm-1_per_GPa": 1.8, "kinetic_energy_and_motion": "V 50%, O 27%, In 22%"}, {"frequency_cm-1": 296, "symmetry": "Eg", "allowed_in": "Raman", "gruneisen_parameter": 1.28, "slope_cm-1_per_GPa": 2.2, "kinetic_energy_and_motion": "O 96%"}, {"frequency_cm-1": 311, "symmetry": "Ag", "allowed_in": "Raman", "gruneisen_parameter": 1.0, "slope_cm-1_per_GPa": 1.8, "kinetic_energy_and_motion": "O 99%; stretches In–O"}, {"frequency_cm-1": 321, "symmetry": "Eu", "allowed_in": "infrared", "gruneisen_parameter": 1.61, "slope_cm-1_per_GPa": 3.0, "kinetic_energy_and_motion": "O 77%"}, {"frequency_cm-1": 337, "symmetry": "Au", "allowed_in": "infrared", "gruneisen_parameter": 1.6, "slope_cm-1_per_GPa": 3.1, "kinetic_energy_and_motion": "O 96%; stretches In–O"}, {"frequency_cm-1": 346, "symmetry": "Eg", "allowed_in": "Raman", "gruneisen_parameter": 1.02, "slope_cm-1_per_GPa": 2.0, "kinetic_energy_and_motion": "O 97%; stretches In–O"}, {"frequency_cm-1": 361, "symmetry": "Ag", "allowed_in": "Raman", "gruneisen_parameter": 1.8, "slope_cm-1_per_GPa": 3.7, "kinetic_energy_and_motion": "O 99%; stretches In–O"}, {"frequency_cm-1": 366, "symmetry": "Eu", "allowed_in": "infrared", "gruneisen_parameter": 1.13, "slope_cm-1_per_GPa": 2.4, "kinetic_energy_and_motion": "O 86%"}, {"frequency_cm-1": 368, "symmetry": "Au", "allowed_in": "infrared", "gruneisen_parameter": 1.97, "slope_cm-1_per_GPa": 4.1, "kinetic_energy_and_motion": "O 50%, V 47%; stretches V–O and In–O"}, {"frequency_cm-1": 399, "symmetry": "Eu", "allowed_in": "infrared", "gruneisen_parameter": 1.33, "slope_cm-1_per_GPa": 3.0, "kinetic_energy_and_motion": "O 59%, V 38%"}, {"frequency_cm-1": 402, "symmetry": "Au", "allowed_in": "infrared", "gruneisen_parameter": 1.69, "slope_cm-1_per_GPa": 3.9, "kinetic_energy_and_motion": "O 93%; stretches In–O"}, {"frequency_cm-1": 422, "symmetry": "Ag", "allowed_in": "Raman", "gruneisen_parameter": 1.3, "slope_cm-1_per_GPa": 3.1, "kinetic_energy_and_motion": "O 96%"}, {"frequency_cm-1": 430, "symmetry": "Au", "allowed_in": "infrared", "gruneisen_parameter": 1.9, "slope_cm-1_per_GPa": 4.7, "kinetic_energy_and_motion": "O 83%; stretches V–O and In–O"}, {"frequency_cm-1": 435, "symmetry": "Eg", "allowed_in": "Raman", "gruneisen_parameter": 1.59, "slope_cm-1_per_GPa": 3.9, "kinetic_energy_and_motion": "O 97%; stretches In–O"}, {"frequency_cm-1": 454, "symmetry": "Ag", "allowed_in": "Raman", "gruneisen_parameter": 1.44, "slope_cm-1_per_GPa": 3.7, "kinetic_energy_and_motion": "O 97%; stretches In–O"}, {"frequency_cm-1": 455, "symmetry": "Eu", "allowed_in": "infrared", "gruneisen_parameter": 1.99, "slope_cm-1_per_GPa": 5.2, "kinetic_energy_and_motion": "O 86%; stretches In–O"}, {"frequency_cm-1": 505, "symmetry": "Au", "allowed_in": "infrared", "gruneisen_parameter": 1.51, "slope_cm-1_per_GPa": 4.3, "kinetic_energy_and_motion": "O 89%; stretches In–O"}, {"frequency_cm-1": 510, "symmetry": "Eu", "allowed_in": "infrared", "gruneisen_parameter": 1.95, "slope_cm-1_per_GPa": 5.7, "kinetic_energy_and_motion": "O 92%; stretches V–O and In–O"}, {"frequency_cm-1": 533, "symmetry": "Eg", "allowed_in": "Raman", "gruneisen_parameter": 1.43, "slope_cm-1_per_GPa": 4.3, "kinetic_energy_and_motion": "O 98%; stretches In–O"}, {"frequency_cm-1": 580, "symmetry": "Eu", "allowed_in": "infrared", "gruneisen_parameter": 1.58, "slope_cm-1_per_GPa": 5.2, "kinetic_energy_and_motion": "O 95%; stretches In–O"}, {"frequency_cm-1": 584, "symmetry": "Au", "allowed_in": "infrared", "gruneisen_parameter": 1.58, "slope_cm-1_per_GPa": 5.2, "kinetic_energy_and_motion": "O 97%; stretches In–O and V–O"}, {"frequency_cm-1": 591, "symmetry": "Eg", "allowed_in": "Raman", "gruneisen_parameter": 1.54, "slope_cm-1_per_GPa": 5.2, "kinetic_energy_and_motion": "O 99%; stretches In–O"}, {"frequency_cm-1": 635, "symmetry": "Ag", "allowed_in": "Raman", "gruneisen_parameter": 1.47, "slope_cm-1_per_GPa": 5.3, "kinetic_energy_and_motion": "O 98%; stretches In–O and V–O"}, {"frequency_cm-1": 663, "symmetry": "Ag", "allowed_in": "Raman", "gruneisen_parameter": 1.38, "slope_cm-1_per_GPa": 5.2, "kinetic_energy_and_motion": "O 99%; stretches In–O and V–O"}], "bulk_modulus_GPa": 176, "percent_change_of_axes_for_1_percent_of_volume": {"a": 0.29, "c": 0.43}}, "ground_state": {"method": "r²SCAN+U", "program": "dft", "energy_above_hull_meV_per_atom": 31, "magnetic_order": "ferromagnetic", "kind_of_order_is_decided_in_this_method": false}, "notes_on_the_results": {"notes": ["Its harmonic spectrum, by frozen waves, has a mode of 128i cm⁻¹ at q = (0, 1/2, 1), so the crystal may distort at 0 K, and all of this is for the undistorted structure.", "The remaining notes are on the crystal's structure and ground state.", "The magnetic order is undecided, since the lowest states are too close to rank with confidence.", "The gap depends on the order: in r²SCAN+U and on the same k-points, another state, with a net moment of 1.0 μB per formula unit, has a gap that is 0.13 eV wider."]}, "run_times": {"this_property": ["r²SCAN+U relaxation in a fixed cell, 5 runs (20 atoms, 160 k-points, spin-polarised): from 25 s (2 steps) to 39 s (4 steps) on 16 vCPUs (AMD EPYC), summing to 2.7 min.", "r²SCAN+U finite-difference Γ-point phonons with their ground state, 3 runs (20 atoms, 160 k-points, spin-polarised): 16 to 23 min each on 16 vCPUs (AMD EPYC), summing to 59 min.", "Together these used 16 vCPU-hours."]}}